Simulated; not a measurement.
{"formula": "YBiS3", "space_group": "P2_1/m", "property": "electronic permittivity and Born charges", "method": {"name": "HSE06 perturbation theory, with the ions held, on the structure from r²SCAN+rVV10", "program": "dft", "known_error": "In our tests of HSE06 on 19 crystals without moments, the electronic permittivity was typically 2% from the measured one, and at worst 35% too low."}, "notes": ["The indices and the reflectance, at normal incidence, hold well below the gap and above the vibrations, and the polarisability is by Clausius and Mossotti's relation. A single permittivity is a mean over directions, and the single index and the reflectance follow from the mean electronic permittivity. The principal indices are listed lowest first, and the birefringence is their spread.", "Tensors have x along a and y in the plane of a and b, and a Born tensor is that of the atom at its site's listed position, with a row for each direction of the field. An element's sites are numbered in the structure's order.", "The structure's stability wasn't tested in HSE06.", "The values leave out spin–orbit coupling.", "The remaining notes are on the crystal's structure and ground state.", "Without spin–orbit coupling, the gap in r²SCAN+rVV10 of a compound of Pb, Bi or Po can be far wider than the real one, as it is in PbTe and Bi₂Te₃.", "With spin–orbit coupling a gap in r²SCAN+rVV10 is usually too narrow, so it needn't be nearer the real one than the gap without."], "structure": {"cell": {"a": 7.118, "b": 3.995, "c": 9.071, "beta": 90.48}, "sites": [["Y", "2e", 0.0751, 0.25, 0.1959], ["Bi", "2e", 0.4149, 0.25, 0.8017], ["S", "2e", 0.096, 0.25, 0.6577], ["S", "2e", 0.4174, 0.25, 0.3399], ["S", "2e", 0.7824, 0.25, 0.9899]], "relaxed_in": "r²SCAN+rVV10", "starting_structure": "a calculated one from the Alexandria database"}, "values": {"electronic_permittivity": 6.82, "refractive_index": 2.61, "principal_refractive_indices": [2.298, 2.725, 2.787], "birefringence": 0.489, "reflectance_below_the_gap": 0.199, "electronic_polarisability_Å3_per_formula_unit": 20.3, "electronic_permittivity_tensor": [[7.42, 0, -0.1], [0, 7.77, 0], [-0.1, 0, 5.29]], "born_charges_e": [{"site": "Y", "mean": 3.64, "tensor": [[4.48, 0, -0.19], [0, 4.01, 0], [-0.21, 0, 2.45]]}, {"site": "Bi", "mean": 3.96, "tensor": [[4.49, 0, 0.16], [0, 5.24, 0], [0.15, 0, 2.15]]}, {"site": "S1", "mean": -2.32, "tensor": [[-3.28, 0, 0.07], [0, -2.28, 0], [-0.18, 0, -1.42]]}, {"site": "S2", "mean": -2.36, "tensor": [[-2.49, 0, -0.04], [0, -3.67, 0], [0.17, 0, -0.94]]}, {"site": "S3", "mean": -2.92, "tensor": [[-3.21, 0, 0], [0, -3.31, 0], [0.07, 0, -2.24]]}]}, "ground_state": {"method": "r²SCAN+rVV10", "program": "dft", "energy_above_hull_meV_per_atom": 53, "magnetic_order": "none"}, "notes_on_the_results": {"notes": ["Light that passes straight through the layers has indices of 2.723 and 2.787, which differ by 0.064."]}, "run_times": {"this_property": ["HSE06 single point (10 atoms, 24 k-points): 9 s on 16 vCPUs (AMD EPYC).", "HSE06 DFPT permittivity and Born charges with their ground state (10 atoms, 24 k-points, further k-points of its own for the field's response): 1.8 min on 16 vCPUs (Intel Xeon).", "Together these used 31 vCPU-minutes."]}}